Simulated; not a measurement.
{"formula": "Sr2YSbO6", "space_group": "P2_1/c", "property": "electronic permittivity and Born charges", "method": {"name": "HSE06 perturbation theory, with the ions held, on the structure from r²SCAN", "program": "dft", "known_error": "In our tests of HSE06 on 19 crystals without moments, the electronic permittivity was typically 2% from the measured one, and at worst 35% too low."}, "notes": ["Those differ slightly, which adds to the error of any difference between the runs, and can by itself fail a check.", "The indices and the reflectance, at normal incidence, hold well below the gap and above the vibrations, and the polarisability is by Clausius and Mossotti's relation. A single permittivity is a mean over directions, and the single index and the reflectance follow from the mean electronic permittivity. The principal indices are listed lowest first, and the birefringence is their spread.", "Tensors have x along a and y in the plane of a and b, and a Born tensor is that of the atom at its site's listed position, with a row for each direction of the field. An element's sites are numbered in the structure's order.", "The structure's stability wasn't tested in HSE06.", "The values leave out spin–orbit coupling.", "The remaining notes are on the crystal's structure and ground state.", "The gap in r²SCAN is typically 20 to 30% too narrow, by our tests."], "caution": "Some of these results are doubtful; see the notes after them.", "structure": {"cell": {"a": 5.814, "b": 5.865, "c": 10.07, "beta": 125.03}, "sites": [["Sr", "4e", 0.2583, 0.0328, 0.7505], ["Y", "2a", 0, 0, 0], ["Sb", "2d", 0.5, 0, 0.5], ["O", "4e", 0.1893, 0.0201, 0.2651], ["O", "4e", 0.2683, 0.7008, 0.039], ["O", "4e", 0.3438, 0.228, 0.0414]], "relaxed_in": "r²SCAN", "starting_structure": "a calculated one from the Materials Project"}, "values": {"electronic_permittivity": 3.56, "refractive_index": 1.89, "principal_refractive_indices": [1.883, 1.887, 1.891], "birefringence": 0.008, "reflectance_below_the_gap": 0.094, "electronic_polarisability_Å3_per_formula_unit": 15.5, "electronic_permittivity_tensor": [[3.58, 0, 0], [0, 3.56, 0], [0, 0, 3.55]], "born_charges_e": [{"site": "Sr", "mean": 2.48, "tensor": [[2.53, -0.1, -0.02], [-0.11, 2.47, 0.01], [0, 0.02, 2.45]]}, {"site": "Y", "mean": 4.06, "tensor": [[4.07, -0.2, 0.32], [0.12, 4.05, 0.06], [-0.21, 0.11, 4.06]]}, {"site": "Sb", "mean": 4.84, "tensor": [[4.82, -0.14, -0.23], [0.07, 4.86, -0.05], [0.14, -0.08, 4.85]]}, {"site": "O1", "mean": -2.31, "tensor": [[-1.93, -0.04, -0.07], [-0.08, -1.78, 0.02], [-0.03, 0, -3.22]]}, {"site": "O2", "mean": -2.31, "tensor": [[-2.56, 0.69, 0], [0.68, -2.55, 0.05], [0.02, 0.01, -1.84]]}, {"site": "O3", "mean": -2.31, "tensor": [[-2.49, -0.66, 0.04], [-0.71, -2.59, 0.06], [0.05, 0.09, -1.84]]}]}, "ground_state": {"method": "r²SCAN", "program": "dft", "energy_above_hull_meV_per_atom": 0, "magnetic_order": "none"}, "notes_on_the_results": {"notes": ["The field's k-mesh was a little too coarse. So HSE06's response is corrected by two thirds of the change that r²SCAN shows from that mesh to a converged one, since HSE06's electronic permittivity changed by about that share in our tests. Uncorrected, the mean electronic permittivity is 3.52.", "The remaining notes are on the crystal's structure and ground state.", "Learned potentials relaxed some other structures of this formula and put them higher, and DFT didn't calculate them, so one may still be lower."]}, "run_times": {"this_property": ["HSE06 single point (20 atoms, 8 k-points): 12 s on 16 vCPUs (AMD EPYC).", "HSE06 DFPT permittivity and Born charges with their ground state (20 atoms, 8 k-points): 6.3 min on 16 vCPUs (AMD EPYC).", "r²SCAN DFPT permittivity and Born charges with their ground state (20 atoms, 8 k-points): 31 s on 16 vCPUs (AMD EPYC).", "r²SCAN DFPT permittivity and Born charges with their ground state (20 atoms, 36 k-points, further k-points of its own for the field's response): 15 s on 16 vCPUs (AMD EPYC).", "Together these used 1.9 vCPU-hours."]}}